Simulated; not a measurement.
{"material": "amorphous Si₀.₆Pr₀.₄O₁.₈ on SiGe₃", "family": "amorphous insulators on silicon, germanium and other cubic channels", "design": {"channel": "SiGe3", "host": "Si", "guest": "Pr", "share": 0.4, "nitrogen": 0}, "what": "one cell of amorphous Si₀.₆Pr₀.₄O₁.₈", "formula": "Pr16O72Si24", "method": "Quenched from the melt with the learned potential PET-MAD, which also gave the vibrations, and relaxed with its cell in r²SCAN (our DFT code). The gap with vibrations is from one snapshot, so its difference from the gap at rest is noisy. A gap is at Γ. It passes over one filled level for every 20 anions, and up to as many empty ones that are spread over fewer than ten atoms. The optical permittivity is from r²SCAN in VASP.", "check_against_measurements": {"summary": "This method failed its check, against internal photoemission from one group on 12 channels and photoemission from seven groups on silicon. Between channels, a change in the insulator's conduction edge over the channel's valence edge was 0.68 eV off (root mean square), where 0.5 was allowed and predicting no change gives 0.70. A change of insulator was 0.69 eV off for electrons, against 0.64, and 0.87 for holes, against 0.92. Without silica, both were about twice as far off as predicting no change. Against internal photoemission, the conduction edges of insulators other than silica lay 0.5 eV too low on silicon, on average, and 0.5 eV too high on germanium. Barriers for holes were 0.7 eV too high on average, and Al₂O₃'s and HfO₂'s on silicon 0.9 to 2.3 eV too high. Nine of the alloy channels weren't compared, SiGe among them. The channel's gap, which the barrier for electrons subtracts, is unchecked, as are the density, the permittivity and the bonds.", "properties": {}}, "known_limit": "Where our DFT code holds a lanthanide's 4f shell in the core, it uses pslibrary's PAW files with an added f projector. That projector was set by agreement with VASP, so a repeat in VASP isn't wholly independent.", "caveats": ["The learned potential treated Pr as La. DFT has Pr with its 4f shell in the core, so the edges leave out any 4f levels.", "By our own rule, a cell is partly crystallised if its cations' strongest Bragg peak is over half a perfect crystal's. Glassy ones have 0.15 to 0.4 of it, and some lie between.", "The hybrid's gaps of these glasses can miss those of real films by about 2 eV either way. Silica's is 9.9 eV against a measured 8.9 (Afanas'ev and Stesmans, 2000)."], "quench_ps": 13.8, "partly_crystallised": false, "density_g_cm3": 3.982, "optical_permittivity_zz": 2.873, "gap_ev": {"r2scan": 4.563, "hse06": 5.565, "dielectric_dependent_pbe0": 7.214, "dielectric_dependent_pbe0_with_vibrations": 6.837}, "cations": {"Pr": {"anions_around": 6.688, "median_bond_angstrom": 2.467}, "Si": {"anions_around": 4.0, "median_bond_angstrom": 1.632}}, "largest_force_left_ev_angstrom": 0.056, "structure_from_learned_potential": {"lattice_angstrom": [[11.951, 0.0, 0.0], [0.0, 11.951, 0.0], [0.0, 0.0, 11.951]], "sites_fractional": [["Pr", 0.9182, 0.8424, 0.5678], ["O", 0.2844, 0.0503, 0.7024], ["Si", 0.7641, 0.8925, 0.8388], ["O", 0.4934, 0.8956, 0.3667], ["Si", 0.6371, 0.7589, 0.658], ["Pr", 0.3351, 0.8321, 0.583], ["Pr", 0.2291, 0.5851, 0.1133], ["O", 0.9097, 0.2121, 0.894], ["O", 0.0154, 0.8355, 0.0383], ["O", 0.2135, 0.7598, 0.0176], ["O", 0.8328, 0.2239, 0.6573], ["Si", 0.6474, 0.1174, 0.9281], ["Si", 0.6982, 0.2284, 0.6963], ["O", 0.0569, 0.5352, 0.3423], ["O", 0.8457, 0.5595, 0.9455], ["O", 0.2703, 0.159, 0.5033], ["O", 0.4266, 0.4187, 0.5499], ["Si", 0.7799, 0.4966, 0.0529], ["O", 0.2004, 0.1026, 0.2759], ["Pr", 0.4962, 0.433, 0.2182], ["O", 0.1618, 0.6302, 0.7357], ["O", 0.1529, 0.7105, 0.4384], ["Pr", 0.3839, 0.0668, 0.3412], ["Si", 0.5455, 0.6388, 0.0323], ["O", 0.2932, 0.4668, 0.2444], ["O", 0.9885, 0.3987, 0.9798], ["O", 0.4263, 0.0256, 0.5467], ["O", 0.9647, 0.696, 0.6914], ["O", 0.4391, 0.5966, 0.1099], ["O", 0.772, 0.3687, 0.9971], ["Si", 0.8729, 0.9511, 0.292], ["Si", 0.1307, 0.5763, 0.4453], ["O", 0.6348, 0.1424, 0.6142], ["O", 0.3348, 0.0061, 0.9091], ["O", 0.5125, 0.116, 0.95], ["Si", 0.0429, 0.5867, 0.6889], ["Pr", 0.0809, 0.7847, 0.8404], ["O", 0.852, 0.8743, 0.1796], ["Si", 0.1378, 0.8311, 0.1013], ["O", 0.6307, 0.6244, 0.6657], ["O", 0.0953, 0.1339, 0.0841], ["O", 0.3113, 0.7211, 0.2752], ["Si", 0.2534, 0.9709, 0.8088], ["Pr", 0.9569, 0.3832, 0.2929], ["O", 0.2352, 0.3059, 0.122], ["O", 0.7229, 0.8077, 0.5622], ["Pr", 0.3351, 0.574, 0.8077], ["Si", 0.9766, 0.518, 0.9142], ["Si", 0.2053, 0.0816, 0.1452], ["Si", 0.3838, 0.5426, 0.4979], ["O", 0.5612, 0.131, 0.3704], ["Pr", 0.0951, 0.0444, 0.4611], ["O", 0.6744, 0.2113, 0.8295], ["O", 0.2646, 0.4016, 0.6954], ["Si", 0.2582, 0.3351, 0.2571], ["Si", 0.8916, 0.8919, 0.0531], ["Pr", 0.7024, 0.1645, 0.2396], ["O", 0.9101, 0.2421, 0.1149], ["Si", 0.3494, 0.1189, 0.6061], ["O", 0.6896, 0.0013, 0.8685], ["O", 0.1244, 0.9808, 0.847], ["O", 0.6609, 0.3546, 0.6617], ["O", 0.6873, 0.7982, 0.7815], ["O", 0.3365, 0.1012, 0.1023], ["O", 0.2724, 0.8405, 0.7718], ["O", 0.0665, 0.6061, 0.9556], ["O", 0.6441, 0.3394, 0.292], ["O", 0.0883, 0.9177, 0.5998], ["O", 0.4644, 0.427, 0.7691], ["O", 0.8139, 0.841, 0.9573], ["O", 0.2815, 0.4565, 0.9641], ["O", 0.7521, 0.9851, 0.3376], ["O", 0.4482, 0.3429, 0.0625], ["O", 0.0596, 0.538, 0.5607], ["Si", 0.8915, 0.3015, 0.9873], ["O", 0.1914, 0.9494, 0.1225], ["O", 0.9609, 0.8998, 0.3775], ["Si", 0.8679, 0.1985, 0.5228], ["Si", 0.2065, 0.7835, 0.3317], ["O", 0.7012, 0.1369, 0.0481], ["O", 0.9135, 0.0244, 0.0295], ["O", 0.0867, 0.1767, 0.6325], ["O", 0.5144, 0.6232, 0.901], ["O", 0.1167, 0.7756, 0.225], ["O", 0.3185, 0.2302, 0.929], ["O", 0.8438, 0.4908, 0.1693], ["O", 0.964, 0.2841, 0.4731], ["O", 0.8735, 0.9207, 0.7623], ["O", 0.6496, 0.5404, 0.0514], ["O", 0.4674, 0.5685, 0.3955], ["Pr", 0.9817, 0.0961, 0.7595], ["Si", 0.3916, 0.3645, 0.6746], ["O", 0.9865, 0.4962, 0.7767], ["O", 0.3723, 0.2783, 0.3058], ["O", 0.9321, 0.0724, 0.2412], ["O", 0.1423, 0.3199, 0.3269], ["Pr", 0.5868, 0.2959, 0.4731], ["O", 0.769, 0.2219, 0.4342], ["Pr", 0.6212, 0.9777, 0.4987], ["Pr", 0.646, 0.4987, 0.7981], ["Si", 0.3808, 0.1159, 0.971], ["Pr", 0.1477, 0.323, 0.5465], ["O", 0.9049, 0.0678, 0.5323], ["O", 0.3716, 0.6345, 0.5964], ["O", 0.5221, 0.8261, 0.629], ["O", 0.5839, 0.75, 0.095], ["Pr", 0.5043, 0.738, 0.2749], ["O", 0.4125, 0.2304, 0.6557], ["O", 0.2506, 0.5132, 0.4625], ["Si", 0.3226, 0.3373, 0.0166], ["Si", 0.9658, 0.1156, 0.1146], ["O", 0.2388, 0.8992, 0.3929]]}, "structure_after_r2scan": {"lattice_angstrom": [[12.267, 0.089, 0.254], [0.089, 12.321, 0.238], [0.254, 0.238, 11.27]], "sites_fractional": [["Pr", 0.9036, 0.8383, 0.5816], ["O", 0.2701, 0.0928, 0.7179], ["Si", 0.7471, 0.8919, 0.8437], ["O", 0.4773, 0.8811, 0.3862], ["Si", 0.6448, 0.7468, 0.6655], ["Pr", 0.364, 0.8239, 0.5643], ["Pr", 0.229, 0.5954, 0.1185], ["O", 0.9322, 0.2351, 0.886], ["O", 0.0168, 0.8398, 0.026], ["O", 0.2153, 0.7713, 0.0057], ["O", 0.8349, 0.2094, 0.6563], ["Si", 0.6371, 0.0943, 0.9402], ["Si", 0.7037, 0.2096, 0.6978], ["O", 0.0735, 0.5389, 0.332], ["O", 0.857, 0.5694, 0.9654], ["O", 0.2709, 0.1621, 0.4971], ["O", 0.434, 0.4184, 0.5285], ["Si", 0.775, 0.4966, 0.0562], ["O", 0.1911, 0.0943, 0.2877], ["Pr", 0.4878, 0.4253, 0.2067], ["O", 0.1736, 0.6384, 0.7377], ["O", 0.1472, 0.7068, 0.4462], ["Pr", 0.3814, 0.0735, 0.338], ["Si", 0.5437, 0.6339, 0.0179], ["O", 0.2942, 0.4565, 0.2345], ["O", 0.9863, 0.4059, 0.0144], ["O", 0.4173, 0.0241, 0.558], ["O", 0.9786, 0.6969, 0.6942], ["O", 0.4383, 0.5993, 0.1057], ["O", 0.7788, 0.3781, 0.9842], ["Si", 0.8788, 0.9557, 0.3056], ["Si", 0.1372, 0.5754, 0.4446], ["O", 0.6428, 0.1289, 0.6136], ["O", 0.3444, 0.0099, 0.9066], ["O", 0.5082, 0.1208, 0.9666], ["Si", 0.0577, 0.5912, 0.6996], ["Pr", 0.0987, 0.8039, 0.8181], ["O", 0.864, 0.8817, 0.1886], ["Si", 0.135, 0.8376, 0.092], ["O", 0.6483, 0.6161, 0.6694], ["O", 0.0915, 0.1439, 0.0874], ["O", 0.3047, 0.7236, 0.2752], ["Si", 0.2541, 0.9897, 0.8101], ["Pr", 0.9636, 0.3957, 0.2875], ["O", 0.2372, 0.2992, 0.1154], ["O", 0.721, 0.8031, 0.5568], ["Pr", 0.3414, 0.5648, 0.7965], ["Si", 0.9857, 0.527, 0.9448], ["Si", 0.1939, 0.0801, 0.149], ["Si", 0.3873, 0.5408, 0.4811], ["O", 0.5608, 0.1168, 0.3726], ["Pr", 0.0988, 0.0387, 0.4778], ["O", 0.6871, 0.1818, 0.8389], ["O", 0.2682, 0.3938, 0.6836], ["Si", 0.2584, 0.3302, 0.253], ["Si", 0.8986, 0.9005, 0.0512], ["Pr", 0.7128, 0.1612, 0.2461], ["O", 0.8974, 0.2371, 0.116], ["Si", 0.347, 0.1261, 0.6057], ["O", 0.6503, 0.9756, 0.8815], ["O", 0.1305, 0.9902, 0.8636], ["O", 0.6616, 0.333, 0.6669], ["O", 0.6979, 0.7843, 0.7904], ["O", 0.3251, 0.098, 0.1078], ["O", 0.2744, 0.8738, 0.7461], ["O", 0.0723, 0.6033, 0.9972], ["O", 0.623, 0.3221, 0.2794], ["O", 0.0516, 0.9258, 0.6493], ["O", 0.462, 0.4181, 0.7577], ["O", 0.8161, 0.855, 0.9608], ["O", 0.2738, 0.4576, 0.9558], ["O", 0.7586, 0.9847, 0.3576], ["O", 0.4455, 0.3526, 0.037], ["O", 0.0717, 0.5321, 0.5704], ["Si", 0.8974, 0.3118, 0.9872], ["O", 0.175, 0.9557, 0.118], ["O", 0.9653, 0.9009, 0.3928], ["Si", 0.8751, 0.216, 0.5118], ["Si", 0.2002, 0.7851, 0.3358], ["O", 0.6973, 0.1009, 0.0609], ["O", 0.9238, 0.0303, 0.018], ["O", 0.0755, 0.1711, 0.6268], ["O", 0.5105, 0.6138, 0.8835], ["O", 0.1158, 0.7799, 0.2251], ["O", 0.3227, 0.231, 0.919], ["O", 0.817, 0.4799, 0.1867], ["O", 0.9578, 0.3187, 0.4799], ["O", 0.8353, 0.9462, 0.7481], ["O", 0.6458, 0.5344, 0.0365], ["O", 0.4679, 0.5713, 0.3685], ["Pr", 0.9756, 0.0869, 0.7704], ["Si", 0.3928, 0.3605, 0.6605], ["O", 0.0076, 0.5059, 0.8016], ["O", 0.3696, 0.2703, 0.2987], ["O", 0.9299, 0.0708, 0.2426], ["O", 0.1453, 0.3184, 0.3321], ["Pr", 0.5865, 0.2797, 0.4751], ["O", 0.7761, 0.247, 0.4249], ["Pr", 0.6123, 0.9682, 0.5062], ["Pr", 0.6362, 0.4755, 0.7999], ["Si", 0.3782, 0.1183, 0.9704], ["Pr", 0.1426, 0.321, 0.547], ["O", 0.921, 0.0961, 0.4889], ["O", 0.3835, 0.6275, 0.5849], ["O", 0.5301, 0.8125, 0.6456], ["O", 0.5846, 0.7418, 0.0741], ["Pr", 0.4923, 0.7378, 0.2591], ["O", 0.4215, 0.2323, 0.6361], ["O", 0.2575, 0.5184, 0.455], ["Si", 0.3211, 0.3395, 0.0032], ["Si", 0.9641, 0.119, 0.1101], ["O", 0.2331, 0.8927, 0.4023]]}, "run_times": ["r²SCAN and HSE06 on the channel's crystal in our DFT code (8 atoms): 227 s on 16 vCPUs (AMD EPYC).", "melt, quench and vibrations of the glass with PET-MAD, 6 runs (112 atoms): 1,250 to 3,687 s each on 4 vCPUs (AMD EPYC, Intel Xeon).", "r²SCAN relaxation of the glass in our DFT code, 6 runs (112 atoms): 266 to 708 s each on 16 vCPUs (Intel Xeon).", "levels of the glass in our DFT code, once with HSE06 and twice with dielectric-dependent PBE0, 6 runs (112 atoms): 241 to 460 s each on 16 vCPUs (AMD EPYC, Intel Xeon).", "melt and quench of the insulator on the channel with PET-MAD, 10 runs (230 atoms): 433 to 1,594 s each on 16 vCPUs (AMD EPYC, Intel Xeon).", "r²SCAN relaxation of the stack in our DFT code, 10 runs (230 atoms): 248 to 857 s each on 16 vCPUs (AMD EPYC, Intel Xeon)."]}